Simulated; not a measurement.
{"formula": "SrV4O8", "space_group": "C2/m", "property": "surface energy and work function", "of": {"face": "(0 0 1)", "termination": "half a plane of Sr, with 4 O at 1.94 Å beneath it as cut"}, "method": {"name": "r²SCAN on a slab", "program": "dft", "known_error": "In our r²SCAN tests on four faces of Fe and Ni, work functions were 0.25 to 1.0 eV too low, and Fe's mean surface energy matched measurement; other magnets' are untested."}, "notes": ["The slab was started in the crystal's magnetic order, and no other was tried at the face.", "The surface stress is rough: in our test on one face of a metal, it went from 0.8 to 1.9 N/m with the mesh and the thickness.", "The moments are sizes, for each element's outermost atoms, however deep those lie. Each is within a sphere whose radius is about 0.4 of its atom's shortest bond, so a change in that bond at the face changes the value by that alone.", "The cut leaves half of one plane on each side, and a face that ends in a whole plane can have very different values.", "The cut breaks 10.3 Sr–O (2.53 to 2.56 Å) bonds per nm², for the two new faces together.", "The slab's atoms weren't shaken in DFT, so any distortion that orders the orbitals at the face may have been missed. In our tests with a U on six faces whose ions have a choice of orbitals, shaking lowered two surface energies, by 12 and 23%.", "The slab is bare and stoichiometric. A learned potential (PET-OMat) chose its cut and starting positions, from which r²SCAN relaxed it. A reconstruction may have been missed, and no other thickness was tried.", "The remaining notes are on the crystal's structure and ground state.", "Without a U, r²SCAN can turn an insulating oxide or halide with moments into a metal.", "r²SCAN can give a metal moments that are too large, or that the real one lacks, and can choose the wrong order."], "caution": "Some of these results are doubtful; see the notes after them.", "structure": {"cell": {"a": 9.979, "b": 5.839, "c": 7.857, "beta": 130.71}, "sites": [["Sr", "2a", 0, 0, 0], ["V", "4h", 0, 0.2345, 0.5], ["V", "4i", 0.2844, 0, 0.5375], ["O", "4i", 0.0076, 0, 0.3316], ["O", "4i", 0.5171, 0, 0.6816], ["O", "8j", 0.2414, 0.2462, 0.3273]], "relaxed_in": "r²SCAN", "starting_structure": "a calculated one from the Alexandria database", "slab": {"atoms": 52, "thickness_A": 11.9, "surface_cell": {"a": 5.78, "b": 10.08, "gamma": 90.7}}}, "values": {"surface_energy_J_per_m2": 0.74, "work_function_eV": null, "tensile_surface_stress_averaged_over_directions_N_per_m": 0.0, "outer_atoms_move_out_from_slab_middle_A": {"Sr": -0.44}, "moment_within_spheres_of_topmost_atoms_μB": {"V": 1.09}, "their_moment_within_spheres_in_the_crystal_μB": {"V": 1.0}}, "ground_state": {"method": "r²SCAN", "program": "dft", "energy_above_hull_meV_per_atom": 83, "magnetic_order": "ferromagnetic", "kind_of_order_is_decided_in_this_method": false}, "notes_on_the_results": {"notes": ["The crystal has next to no gap, but the slab has one of 0.38 eV, and its Fermi level is taken at the middle of that. So its levels are unreliable, and aren't given as values.", "In r²SCAN+U (U = 1 eV on V) the crystal has a gap of 0.48 eV. Here it's relaxed and cut without the U, which our slabs keep only for closed shells, or for magnets with a clear gap. The slab's d or f electrons may still have settled in other orbitals than the crystal's, which isn't checked directly.", "The remaining notes are on the crystal's structure and ground state.", "The magnetic order is undecided, since the lowest states are too close to rank with confidence."]}, "run_times": {"this_property": ["The learned potential PET-OMat, first guess at the structure, which DFT may not use (13 atoms): 12 s on 4 vCPUs (AMD EPYC).", "The learned potential PET-OMat, screening and relaxations of candidate slabs, 3 runs (at most 96 atoms): from 97 s (1 face) to 11 min (15 faces) on 16 vCPUs, summing to 17 min.", "r²SCAN relaxation in a fixed cell, 3 runs (spin-polarised, cell with vacuum): from 3.7 min (39 atoms, 49 k-points, 9 steps) to 6.5 min (52 atoms, 28 k-points, 14 steps) on 16 vCPUs (AMD EPYC), summing to 16 min.", "r²SCAN single point, 6 runs (spin-polarised): from 52 s (13 atoms, 1,260 k-points) to 3.2 min (52 atoms, 60 k-points, cell with vacuum) on 16 vCPUs (AMD EPYC), summing to 14 min.", "r²SCAN single point with band energies (52 atoms, 60 k-points, bands at 22 k-points, spin-polarised, cell with vacuum): 5.2 min on 16 vCPUs (AMD EPYC).", "Together these used 14 vCPU-hours.", "These runs were for 3 cuts of its faces together."]}}